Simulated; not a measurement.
{"step": "Nb(CH3)3Cl2* → Nb(CH3)3Cl* + Cl*", "covered_by": "Cl*, 12 in the cell, or 7.8 a nm²", "face": "NbSi₂(10-12)", "about": "Part of a network of reactions for the thermal atomic layer deposition of NbSi2 on itself. The slab was cut from the crystal at rev-vdW-DF2's lattice (a = 4.810, c = 6.607 Å), and is 7.6 Å thick, with its lowest 52% of atoms held and Si outermost. In rev-vdW-DF2 it had the lowest surface energy, by only 1 to 3%, of 24 endings of 6 low-index faces that aren't polar, each in its smallest cell, at chemical potentials midway between those of the film's equilibria with its two neighbouring solids. In rev-vdW-DF2's tests of this slab with Cl, CO and an adatom, a finer k-mesh than the energies' moved an energy of adsorption by up to 0.006 eV (0.5%), a wider cell (where the site was the same) by 0.01 eV (1.0%), and more held layers by 0.03 eV (2.5%), where the percentages are of those energies' mean size.", "method": "Plane-wave PAW DFT in our DFT code. rev-vdW-DF2 made the structures and vibrations, from starts that learned potentials proposed, and r²SCAN+rVV10, optB88-vdW and RPBE are single points on those structures. optB88-vdW is close kin to rev-vdW-DF2, so their agreement shows little. RPBE has no dispersion, so it binds large fragments too weakly, to the slab and to each other. A star marks what is adsorbed. Energies are electronic, with no zero-point energy unless they say so. PET-MAD ran with D3 dispersion. The slab is Nb27Si60, with its lowest 45 atoms held, in a cell of 1.53 nm² by 25 Å, with a dipole correction. Its k-mesh is 2×2 shifted for structures and 3×3 shifted for energies, which are extrapolated from a Gaussian smearing of 0.2 eV. Each energy had a search for lower electronic states. rev-vdW-DF2's also tested for a magnet, and the other methods have spin only where it found one. In a bond or a structure the slab's atoms are marked (s) and the layer's (l), and z is from the slab's highest atom under the layer alone. Atoms count as bonded within 1.22 times the sum of their covalent radii plus 0.1 Å, and hollows of different stacking aren't told apart. Wavenumbers are with the slab held still, so by the reduced mass the stretch of a bond to one of its atoms is too low, by up to about half where that atom is much the lighter. The layer is held still too, so the stretch of a heavy atom's bond to one of its light atoms can be several times too low. The layer's copies are spectators, and whatever the equation names is added to them. Every structure has that same count, which stay whole on the slab but are arranged anew, and its energy is taken against the layer alone, as its own search arranged it, which needn't be the lowest way. What is added can squeeze the spectators into the rest of a small cell, which can cost more than on a wide face at this coverage. Only a metal atom that is added, bare or in a complex, may bond to spectators, and not if one of its ligands is their like. Any other bond to one counts as another species, and so as another step. Whether such a layer would form, or last at a process's temperature, isn't tested here. Each reactant and product is at its lowest found, in a cell of its own with the whole layer. But Nb(CH3)3Cl2* was sought by landing the free molecule, so a lower form may lie behind a barrier. A path may pass through such a form, and the values still count from the given one.", "the_layer_alone_in_rev-vdW-DF2": {"copies_by_their_bonds": {"Cl to 1 Nb and 1 Si": 6, "Cl to 1 Si": 5, "Cl to 1 Nb": 1}, "it_rebuilds_the_face": "It moves atoms of the slab by up to about 1.1 Å."}, "search": "The learned potential PET-MAD began 18 scans and 40 guesses with the bonds half made, tried tops in 64 further arrangements of the spectators, and refined the lowest. DFT tried 4 of its lowest paths, and a lower one may exist. Moves between sites, of the spectators too, are taken to be faster than the step.", "known_errors": ["Against 15 barriers of small molecules on Ru, Rh, Ir and NiAl, derived from measurements (three are those of functionals that match molecular beams, one of them RPBE), the mean absolute error was 0.41 eV (46% of the mean size) in rev-vdW-DF2, 0.50 (55%) in r²SCAN+rVV10, 0.35 (39%) in optB88-vdW and 0.16 (18%) in RPBE. On average rev-vdW-DF2 put the 7 from the gas 0.56 eV (77%) too low, the 5 splittings on the surface 0.29 eV (31%) too low and the 3 recombinations 0.28 eV (22%) too high. In rev-vdW-DF2, 29 differences between them of over 0.2 eV (0.87 on average) were 58% off, and 86% had the right sign. So rev-vdW-DF2 missed our pass mark (0.2 eV and 25%, with differences under 50% off and 85% right in sign). RPBE met it. Trends between faces are barely tested. No measured case had a halogen, a precursor or a large ligand, or was on Mo or a silicide.", "In all 26 whole reactions that were checked against tabulated enthalpies (of metal halides, carbonyls and RuO₄), all four methods put the way from the gaseous precursor to the film too far uphill, by a mean 1.6 to 1.9 eV a molecule (47% to 57% of the mean size). Their spread doesn't show this error, and how it's shared among the steps is unknown.", "That check is of clean faces. Among spectators only two values were checked, water's binding among O on Ru and CO's barrier to burning among O on Rh (with 0.44 of a layer, against the measured 0.5), and the mean absolute error was 0.18 eV (20% of the mean size) in rev-vdW-DF2, 0.33 (37%) in r²SCAN+rVV10, 0.18 (21%) in optB88-vdW and 0.27 (30%) in RPBE. These are too few for a pass.", "A lower arrangement may exist. A fragment that is no step's reactant has seldom had such a start.", "Of 161 random states and tops on covered faces, a search twice as long from another seed found one lower by over 0.1 eV for 29 (18%), by 1.12 eV at most, and only a higher one for 25. It found one for 1 of the 2 that had none.", "In 14 random cases with no spin in the narrower cells, VASP's r²SCAN+rVV10 gave the saddles' heights over their two ends within 0.008 eV of this program's on average (1.0% of their mean size), and 0.04 eV at worst."], "outcome": "The top is a saddle that was converged on DFT's forces, with a negative curvature along its mode. DFT relaxations from its two sides gave the structures before and after it. Those could stop at 0.05 eV/Å, so either may be a shelf and no true minimum.", "top_above_the_reactants_eV": {"covered": {"rev-vdW-DF2": 3.35, "r²SCAN+rVV10": 3.77, "optB88-vdW": 3.57, "RPBE": 5.71, "range": "2.36 eV, 58% of their mean size (0.42 eV without RPBE)"}, "clean": {"rev-vdW-DF2": 0.26, "r²SCAN+rVV10": 0.27, "optB88-vdW": 0.27, "RPBE": 0.19}}, "top_above_the_free_molecule_eV": {"covered": {"rev-vdW-DF2": 2.88, "r²SCAN+rVV10": 3.25, "optB88-vdW": 2.91, "RPBE": 6.01, "range": "3.13 eV, 83% of their mean size (0.37 eV without RPBE)", "signs": "agree"}, "clean": {"rev-vdW-DF2": -1.45, "r²SCAN+rVV10": -1.41, "optB88-vdW": -1.3, "RPBE": 0.6}}, "rise_of_the_top_from_the_clean_face_eV": {"rev-vdW-DF2": 4.33, "r²SCAN+rVV10": 4.66, "optB88-vdW": 4.21, "RPBE": 5.41, "range": "1.20 eV, 26% of their mean size (0.45 eV without RPBE)", "signs": "agree"}, "rates": {"about": "By transition-state theory, at kT/h over the highest in free energy of the top and the two sides, with no tunnelling, diffusion or count of equivalent paths. Where two fragments meet, a constant is per site, and is to be multiplied by both coverages. The adsorbate's atoms vibrate harmonically on a rigid slab, with imaginary modes and those under 50 cm⁻¹ raised to that, which understates the entropy of what is loosely bound. They leave out the layer's own vibrations and the entropy of its arrangements. The products apart have no energy here, so no rise to them is counted.", "°C": [200, 300, 400], "forward": {"rev-vdW-DF2_zero_point_change_to_the_top_eV": 0.03, "rev-vdW-DF2_prefactor_over_the_top_at_300_°C_per_s": "2.2e+09", "log10_rate_constant_per_s": {"rev-vdW-DF2": [-26.5, -20.4, -16.0], "r²SCAN+rVV10": [-30.9, -24.0, -19.1], "optB88-vdW": [-28.8, -22.2, -17.6], "RPBE": [-51.7, -41.1, -33.7], "range": [25.2, 20.7, 17.7], "range_without_RPBE": [4.4, 3.6, 3.1]}}, "from_the_gas": {"about": "Of an ideal gas that is trapped at every collision, and then either leaves or takes this step, on 15 sites a nm². It assumes a free way to where the path begins, which may be a ready hole in the layer, so the real chance may be orders of magnitude lower.", "collisions_per_site_and_s_at_10_Pa": [5600.0, 5100.0, 4700.0], "log10_chance_per_collision_if_the_way_in_is_free": {"rev-vdW-DF2": [-39.3, -33.8, -29.9], "r²SCAN+rVV10": [-43.2, -37.0, -32.6], "optB88-vdW": [-39.6, -34.1, -30.1], "RPBE": [-72.7, -61.3, -53.3], "range": [33.4, 27.5, 23.4], "range_without_RPBE": [3.9, 3.2, 2.7]}}}, "in_rev-vdW-DF2": {"apart": {"Nb(CH3)3Cl2*": "it lies clear of the slab"}, "along_the_path": {"before": {"eV_against_the_top_on_the_structures_mesh": -0.95, "parting_Nb1–Cl14_Å": 2.49, "bonded": "Nb to 1 Nb and 2 Si; H to 1 Nb; Cl to 1 Nb; Cl to 1 Nb and 1 Si"}, "top": {"eV_against_the_top_on_the_structures_mesh": 0.0, "parting_Nb1–Cl14_Å": 3.23, "bonded": "Nb to 2 Nb and 2 Si; C to 1 Nb; H to 1 Nb; Cl to 2 Nb and 1 Si; Cl to 1 Nb"}, "after": {"eV_against_the_top_on_the_structures_mesh": -0.14, "parting_Nb1–Cl14_Å": 3.75, "bonded": "Nb to 3 Nb and 2 Si; C to 1 Nb; H to 1 Nb; Cl to 2 Nb and 2 Si; Cl to 1 Nb"}}, "at_the_top": {"bonds_to_the_slab_Å": {"Nb1–Si(s)": [2.59, 2.78], "Nb1–Nb(s)": [3.59, 3.65], "C10–Nb(s)": [2.72], "H13–Nb(s)": [2.06], "Cl14–Si(s)": [2.59], "Cl14–Nb(s)": [2.59, 2.88], "Cl15–Nb(s)": [2.64]}, "own_bonds_Å": {"Nb1–C2": 2.2, "Nb1–C6": 2.23, "Nb1–C10": 2.19, "C10–H13": 1.15, "Nb1–Cl15": 2.45}, "bader_charge_e": -0.56, "bader_charges_e": {"Nb1": 1.7, "C2": -0.39, "C6": -0.34, "C10": -0.46, "Cl14": -0.58, "Cl15": -0.55}, "work_function_eV": {"the_layer_alone": 5.55, "with_it": 5.31}, "wavenumbers_cm-1": "110i 57 88 103 126 138 148 177 188 196 203 215 236 283 292 307 351 395 426 472 485 566 593 595 621 676 717 1118 1144 1222 1293 1358 1369 1378 1398 1402 2431 2888 2918 2926 2999 3013 3032 3045 3094", "to_the_nearest_spectators_Å": ["H12–Cl(l) 2.56", "H7–Cl(l) 2.72", "H12–Cl(l) 2.79"], "structure_Å": "Nb1 0.00 0.00 1.38; C2 -0.49 -1.14 3.20; H3 -1.58 -1.27 3.29; H4 -0.01 -2.13 3.19; H5 -0.13 -0.58 4.07; C6 -1.29 1.40 2.55; H7 -1.61 2.30 2.02; H8 -2.18 0.88 2.94; H9 -0.66 1.71 3.40; C10 1.04 1.93 1.33; H11 1.70 1.81 2.21; H12 0.37 2.78 1.52; H13 1.84 2.35 0.63; Cl14 -3.08 0.07 0.42; Cl15 2.21 -1.02 1.63; Nb(s) -1.90 -1.49 -1.27; Nb(s) 1.44 1.94 -1.35; Si(s) -1.00 1.07 -0.75; Si(s) 0.41 -2.14 -0.34; Nb(s) -4.88 -0.41 -1.77; Nb(s) 2.70 -0.96 -0.97; Cl(l) 1.63 4.99 1.37; Cl(l) -3.98 3.65 1.99; Cl(l) -1.34 4.62 0.31"}}, "notes": ["Nb(CH3)3Cl2* is bound differently on the clean face (Nb to 3 Nb and 3 Si; C to 1 Si; C to 1 Nb; H to 1 Nb; Cl to 1 Nb (×2)), so the two faces' values are of unlike states.", "In RPBE the reactant lies above the free molecule at this structure, so barriers and rates from that state mean little there."], "doubts": ["Some of these results are doubtful; see the notes after them."], "notes_on_the_results": {"doubts": ["Nb(CH3)3Cl2*, with the layer, moves an atom of the slab by about 1.07 Å, so it doesn't simply lie on the face as that was cut.", "In rev-vdW-DF2 1 of 5 starts of Nb(CH3)3Cl2* didn't stay as they were. The lowest of those moved an atom of the surface by 2.0 Å, 1.33 eV above the given state.", "The top, with the layer, moves an atom of the slab by about 1.29 Å, so it doesn't simply lie on the face as that was cut."]}, "run_times": ["a search for a fragment's layers with the learned potential PET-MAD (107 atoms): 3,596 s on 16 vCPUs (AMD EPYC).", "anneals by molecular dynamics, and relaxations with a learned potential, and not DFT (99 atoms): 92 s on one shared H100.", "relaxations with a learned potential, and not DFT (99 atoms): 1 s on one shared H100.", "rev-vdW-DF2 relaxation of a slab in our DFT code, 5 runs (99 atoms): 76 to 147 s each on 16 vCPUs (AMD EPYC, Intel Xeon).", "rev-vdW-DF2 single point on a slab in our DFT code, with a search for lower electronic states, 4 runs (99 to 114 atoms): 21 to 731 s each on 16 vCPUs (AMD EPYC, Intel Xeon).", "a search for a fragment's poses with the learned potential PET-MAD (102 atoms): 1,352 s on 16 vCPUs (AMD EPYC).", "a search for a step's saddles with the learned potential PET-MAD, 2 runs (102 to 114 atoms): 553 to 2,449 s each on 16 vCPUs (AMD EPYC, Intel Xeon).", "a search for a fragment's poses among spectators with the learned potential PET-MAD (114 atoms): 1,114 s on 16 vCPUs (AMD EPYC).", "rev-vdW-DF2 search for a saddle and its ends in our DFT code, with the learned potential PET-MAD choosing the steps (114 atoms): 1,763 s on 16 vCPUs (AMD EPYC).", "r²SCAN+rVV10 single point on a slab in our DFT code, with a search for lower electronic states, 2 runs (99 to 114 atoms): 145 to 146 s each on 16 vCPUs (AMD EPYC).", "optB88-vdW single point on a slab in our DFT code, with a search for lower electronic states, 2 runs (99 to 114 atoms): 74 to 399 s each on 16 vCPUs (AMD EPYC, Intel Xeon).", "RPBE single point on a slab in our DFT code, with a search for lower electronic states, 2 runs (99 to 114 atoms): 50 to 53 s each on 16 vCPUs (AMD EPYC, Intel Xeon).", "rev-vdW-DF2 force constants of an adsorbate by finite differences in our DFT code, 3 runs (114 atoms): 688 to 1,204 s each on 16 vCPUs (Intel Xeon)."]}